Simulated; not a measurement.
{"formula": "ZrTaTe4", "space_group": "P-3m1", "property": "plasma frequency and Fermi velocity", "method": {"name": "r²SCAN+rVV10", "program": "The DFT code and BoltzTraP2 26.3.1", "known_error": "In our tests on 28 metals, its plasma frequencies missed the measured ones by 13% in the median and were mostly too high, most of all in the magnets Fe and FeSn, at 1.7 and 2.6 times the measured."}, "notes": ["BoltzTraP2 interpolated the bands from 388 irreducible k-points. The sums over the Fermi surface are at 300 K, without spin–orbit coupling. The plasma frequency is Drude's, unscreened. All electrons are taken to have one mean free path λ, which isn't calculated. Correlations that make electrons heavier are left out."], "values": {"plasma_frequency_eV": 3.26, "rms_fermi_velocity_1e5_m_per_s": 4.55, "resistivity_times_mean_free_path_1e-16_ohm_m2": 22.4, "lowest_plasma_frequency_eV": 0.95, "highest_plasma_frequency_eV": 3.94, "resistivity_times_mean_free_path_along_best_axis_1e-16_ohm_m2": 15.6, "resistivity_times_mean_free_path_along_worst_axis_1e-16_ohm_m2": 183}, "structure": {"cell": {"a": 3.831, "c": 13.618}, "sites": [["Zr", "1a", 0, 0, 0], ["Ta", "1b", 0, 0, 0.5], ["Te", "2d", "1/3", "2/3", 0.1355], ["Te", "2d", "1/3", "2/3", 0.6277]], "relaxed_in": "r²SCAN+rVV10", "starting_structure": "a calculated one from the Materials Project"}, "ground_state": {"method": "r²SCAN+rVV10", "program": "dft", "energy_above_hull_meV_per_atom": 43, "magnetic_order": "none"}, "notes_on_the_results": {"notes": ["The plasma frequency is 3.94 eV in the ab plane and 0.95 along c, with a root mean square of 3.26. On their own k-mesh, these sums have 0.57 states per eV and atom at the Fermi level.", "The resistivity times λ is 15.6 × 10⁻¹⁶ Ω m² in the ab plane and 183 along c, with a harmonic mean of 22.4."]}, "run_times": {"this_property": ["r²SCAN+rVV10 single point with band energies (6 atoms, 300 k-points, bands at 69 k-points): 9 s on 4 vCPUs (AMD EPYC).", "r²SCAN+rVV10 single point with band energies, 4 runs (6 atoms, 300 k-points): from 4 s (bands at 147 k-points) to 6 s (bands at 320 k-points) on 16 vCPUs (AMD EPYC), summing to 21 s.", "BoltzTraP2, band interpolation and Boltzmann transport, 3 runs (6 atoms, 7 bands): from 3 s (69 irreducible k-points) to 4 s (388 irreducible k-points) on 4 vCPUs (Intel Xeon), summing to 10 s.", "Together these used 6.9 vCPU-minutes."]}}